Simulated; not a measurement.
{"step": "CCCC* → 2 C2*", "face": "Mo(110)", "about": "Part of a survey of atoms and small clusters of C, B, Si and P, some with N or O, which a precursor or co-reactant might leave in the thermal atomic layer deposition of Mo on itself. The slab was cut from the crystal at rev-vdW-DF2's lattice (a = 3.149 Å), and is 6.7 Å thick, with its lowest 50% of atoms held. In rev-vdW-DF2's tests of this slab with Cl, CO and an adatom, a finer k-mesh than the energies' moved an energy of adsorption by up to 0.03 eV (1.5%), a wider cell (where the site was the same) by 0.02 eV (0.8%), and more held layers by 0.02 eV (0.9%), where the percentages are of those energies' mean size. ", "method": "Plane-wave PAW DFT in our DFT code. rev-vdW-DF2 made the structures and vibrations, from starts that learned potentials proposed, and r²SCAN+rVV10, optB88-vdW and RPBE are single points on those structures. optB88-vdW is close kin to rev-vdW-DF2, so their agreement shows little, and RPBE has no dispersion, so it binds large fragments too weakly. A star marks what is adsorbed. Each fragment is alone in its cell on a clean face, where a film that grows is crowded and rough. Energies are electronic, with no zero-point energy unless they say so. The slab is Mo64, with its lowest 32 atoms held, in a cell of 1.12 nm² by 22.5 Å, with a dipole correction. Its k-mesh is 2×2 shifted for structures and 3×3 for energies, which are extrapolated from a Gaussian smearing of 0.2 eV. Each energy had a search for lower electronic states. rev-vdW-DF2's also tested for a magnet, and the other methods have spin only where it found one. Wavenumbers are with the slab held still, so by the reduced mass the stretch of a bond to one of its atoms is too low, by up to about half where that atom is much the lighter. Reactants and products are each at their lowest found, and apart, from runs that aren't among those timed here. Atoms count as bonded within 1.22 times the sum of their covalent radii plus 0.1 Å, and hollows of different stacking aren't told apart.", "search": "The learned potential PET-MAD began 18 scans and 40 guesses with the bonds half made, and refined the lowest, which it also tried at 24 other places. Another learned potential climbed from 32 copies of the lowest tops. DFT tried 1 of the lowest paths, and a lower one may exist. Moves between sites and conformers are taken to be faster than the step. One calculator jumped between all these structures, which is the likely cause of any warning on its trajectory's energy.", "known_errors": ["Against 15 barriers of small molecules on Ru, Rh, Ir and NiAl, derived from measurements (three are those of functionals that match molecular beams, one of them RPBE), the mean absolute error was 0.41 eV (46% of the mean size) in rev-vdW-DF2, 0.50 (55%) in r²SCAN+rVV10, 0.35 (39%) in optB88-vdW and 0.16 (18%) in RPBE. On average rev-vdW-DF2 put the 7 from the gas 0.56 eV (77%) too low, the 5 splittings on the surface 0.29 eV (31%) too low and the 3 recombinations 0.28 eV (22%) too high. In rev-vdW-DF2, 29 differences between them of over 0.2 eV (0.87 on average) were 58% off, and 86% had the right sign. So rev-vdW-DF2 missed our pass mark (0.2 eV and 25%, with differences under 50% off and 85% right in sign). RPBE met it. Trends between faces are barely tested. No measured case had a halogen, a precursor or a large ligand, or was on Mo or a silicide.", "No measured case had B, Si, P, a bare cluster or a C–C scission, and the error in an energy of formation grows with each atom.", "A random 162 steps were searched again on PET-MAD alone, about three times as hard and from another seed. In rev-vdW-DF2 its top was over 0.1 eV lower (about 14% of a typical barrier) in 24, and that much higher in 11. Only 10 of the lower ones were converged saddles that lead to the products, and those were at most 0.5 eV lower.", "As a test of the program alone, VASP made r²SCAN+rVV10 single points on the same structures for 1099 steps of smaller fragments without spin. Its barriers differed from our DFT code's by a mean 0.004 eV (0.6% of their mean size), and by at most 0.03."], "outcome": "The top is a saddle that was converged on DFT's forces, with a negative curvature along its mode. DFT relaxations from its two sides gave the structures before and after it. Those could stop at 0.05 eV/Å, so either may be a shelf and no true minimum.", "top_above_the_reactants_eV": {"rev-vdW-DF2": 0.56, "r²SCAN+rVV10": 0.6, "optB88-vdW": 0.54, "RPBE": 0.58, "range": "0.06 eV, 11% of their mean size (0.06 eV without RPBE)"}, "reaction_energy_eV": {"rev-vdW-DF2": -0.94, "r²SCAN+rVV10": -1.02, "optB88-vdW": -1.01, "RPBE": -0.98, "range": "0.08 eV, 8% of their mean size (0.08 eV without RPBE)", "signs": "agree"}, "rates": {"about": "By transition-state theory, at kT/h over the highest in free energy of the top and the two sides, with no tunnelling, diffusion or count of equivalent paths. Where two fragments meet, a constant is per site, and is to be multiplied by both coverages. The adsorbate's atoms vibrate harmonically on a rigid slab, with imaginary modes and those under 50 cm⁻¹ raised to that, which understates the entropy of what is loosely bound.", "°C": [200, 300, 400], "forward": {"rev-vdW-DF2_zero_point_change_to_the_top_eV": -0.04, "rev-vdW-DF2_prefactor_over_the_top_at_300_°C_per_s": "7.1e+12", "log10_rate_constant_per_s": {"rev-vdW-DF2": [7.3, 8.3, 9.0], "r²SCAN+rVV10": [6.8, 7.9, 8.7], "optB88-vdW": [7.5, 8.5, 9.1], "RPBE": [7.1, 8.1, 8.9], "range": [0.7, 0.6, 0.4], "range_without_RPBE": [0.7, 0.6, 0.4]}}, "backward": {"rev-vdW-DF2_zero_point_change_to_the_top_eV": -0.04, "rev-vdW-DF2_prefactor_over_the_top_at_300_°C_per_s": "9.6e+12", "log10_rate_constant_per_s": {"rev-vdW-DF2": [-2.6, 0.1, 2.1], "r²SCAN+rVV10": [-4.0, -1.0, 1.1], "optB88-vdW": [-3.2, -0.3, 1.7], "RPBE": [-3.3, -0.4, 1.6], "range": [1.4, 1.1, 1.0], "range_without_RPBE": [1.4, 1.1, 1.0]}}}, "in_rev-vdW-DF2": {"apart": {"CCCC*": "C to 3 Mo (×4)", "C2*": "C to 3 Mo (×2)"}, "along_the_path": {"before": {"eV_against_the_top_on_the_structures_mesh": -0.59, "parting_C2–C3_Å": 1.41, "bonded": "C to 3 Mo (×4)"}, "top": {"eV_against_the_top_on_the_structures_mesh": 0.0, "parting_C2–C3_Å": 1.91, "bonded": "C to 3 Mo (×4)"}, "after": {"eV_against_the_top_on_the_structures_mesh": -0.23, "parting_C2–C3_Å": 2.41, "bonded": "C to 3 Mo (×4)"}}, "at_the_top": {"bonds_to_the_slab_Å": {"C1–Mo(s)": [2.06, 2.19, 2.22], "C2–Mo(s)": [2.11, 2.25, 2.3], "C3–Mo(s)": [2.11, 2.25, 2.3], "C4–Mo(s)": [2.06, 2.19, 2.22]}, "own_bonds_Å": {"C1–C2": 1.36, "C2–C3": 1.91, "C3–C4": 1.36}, "bader_charge_e": -2.5, "bader_charges_e": {"C1": -0.71, "C2": -0.55, "C3": -0.55, "C4": -0.71}, "work_function_eV": {"clean": 4.84, "with_it": 5.05}, "d_band_centre_of_the_bonded_atoms_when_clean_eV": -0.21, "largest_move_of_a_slab_atom_Å": 0.21, "wavenumbers_cm-1": "380i 342 390 395 412 428 469 473 528 555 1295 1331", "structure_Å": "C1 0.00 0.00 1.38; C2 -1.10 0.79 1.47; C3 -0.89 2.68 1.47; C4 -2.00 3.47 1.38; Mo(s) 1.35 -0.89 0.10; Mo(s) 0.50 1.78 0.15; Mo(s) -1.47 -0.89 0.02; Mo(s) -2.49 1.68 0.15; Mo(s) -0.53 4.36 0.02; Mo(s) -3.34 4.36 0.10"}}, "run_times": ["a search for a fragment's poses with the learned potential PET-MAD (68 atoms): 331 s on 16 vCPUs (Intel Xeon).", "a search for a step's saddles with the learned potential PET-MAD (68 atoms): 643 s on 16 vCPUs (AMD EPYC).", "rev-vdW-DF2 search for a saddle and its ends in our DFT code, with the learned potential PET-MAD choosing the steps (68 atoms): 810 s on 16 vCPUs (Intel Xeon).", "rev-vdW-DF2 relaxation of a slab in our DFT code (64 atoms): 29 s on 16 vCPUs (AMD EPYC).", "rev-vdW-DF2 single point on a slab in our DFT code, with a search for lower electronic states, 3 runs (64 to 68 atoms): 19 to 569 s each on 16 vCPUs (AMD EPYC, Intel Xeon).", "r²SCAN+rVV10 single point on a slab in our DFT code, with a search for lower electronic states, 2 runs (64 to 68 atoms): 123 to 174 s each on 16 vCPUs (AMD EPYC, Intel Xeon).", "optB88-vdW single point on a slab in our DFT code, with a search for lower electronic states, 2 runs (64 to 68 atoms): 37 to 59 s each on 16 vCPUs (AMD EPYC).", "RPBE single point on a slab in our DFT code, with a search for lower electronic states, 2 runs (64 to 68 atoms): 30 to 32 s each on 16 vCPUs (AMD EPYC).", "searches for saddles and their ends with a learned potential, and not DFT (68 atoms): 15 s on one shared H100.", "rev-vdW-DF2 force constants of an adsorbate by finite differences in our DFT code (68 atoms): 469 s on 16 vCPUs (Intel Xeon)."]}